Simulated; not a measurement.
{"formula": "Cs2CuBr5", "space_group": "I4mm", "property": "band gap", "method": {"name": "HSE06, without phonons or spin–orbit coupling, but for the values that name the coupling", "program": "dft", "known_error": "In our tests on 80 compounds of Cu or Ag, HSE06 missed the measured gap by 0.35 eV on average, and was usually too narrow."}, "notes": ["Coordinates of k are in the reciprocal axes of the conventional cell."], "values": {"band_gap_eV": 0.91, "gap_type": "indirect", "valence_top_at": "Γ", "conduction_bottom_at": "zone-boundary point k = (0.5, 0.5, 0.5)", "least_direct_gap_eV": 1.13, "least_direct_gap_at": "zone-boundary point k = (0.5, 0.5, 0)", "band_gap_with_spin_orbit_eV": 0.83}, "structure": {"cell": {"a": 7.478, "c": 10.148}, "sites": [["Cs", "4b", 0, 0.5, 0], ["Cu", "2a", 0, 0, 0.2201], ["Br", "2a", 0, 0, 0.9507], ["Br", "8c", 0.223, 0.223, 0.252]], "relaxed_in": "r²SCAN+rVV10", "starting_structure": "a calculated one from the Alexandria database"}, "ground_state": {"method": "r²SCAN+rVV10", "program": "dft", "energy_above_hull_meV_per_atom": 40, "band_gap_eV": 0.41, "magnetic_order": "none"}, "notes_on_the_results": {"notes": ["The gap with spin–orbit coupling is HSE06's, less the 0.08 eV that the coupling takes from the gap in r²SCAN on this structure."]}, "run_times": {"this_property": ["HSE06 single point with band energies (8 atoms, 75 k-points, bands at 4 k-points): 22 s on 16 vCPUs (AMD EPYC).", "HSE06 single point (8 atoms, 75 k-points): 12 s on 16 vCPUs (AMD EPYC).", "r²SCAN single point, 2 runs (8 atoms): 13 s (45 k-points) and 20 s (5×5×5 k-mesh) on 4 vCPUs (Intel Xeon).", "r²SCAN single point with band energies, 2 runs (8 atoms, 75 k-points): 19 s (bands at 13 k-points) and 36 s (bands at 57 k-points) on 4 vCPUs (Intel Xeon).", "r²SCAN+SOC single point with band energies (8 atoms, 75 k-points, with a search for the band edges over many further k-points): 16 s on 16 vCPUs (AMD EPYC).", "Together these used 19 vCPU-minutes.", "Of these, the runs added for a study of the band edges with spin–orbit coupling (methods run: r²SCAN, r²SCAN+SOC) used 10 vCPU-minutes.", "A calculation may also rest on runs that weren't added for it."]}}